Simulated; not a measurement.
{"formula": "Cr2CoIr8", "space_group": "C2/m", "property": "magnetic ground state among collinear orders", "method": {"name": "r²SCAN", "program": "dft", "known_error": "On metals of V to Ni other than oxides and halides in our tests, it told rightly whether a magnet has a net moment or is an antiferromagnet in 82 of 96, made strong magnets' net moments 14% too large on average, and gave moments to 13 of 22 that have no magnetic order. Its competing phases and elements may have used any of our builds. Put on one zero, their energies agreed within 0.13 meV per atom in nine of ten, but about one magnetic run in fifty ended in another state."}, "notes": ["The moments are spins alone, and a site's is that within a sphere whose radius is about 0.4 of its atom's shortest bond.", "A label such as Ir2 counts that element's sites, in the structure's order.", "The values with spin–orbit coupling rest on a further run, with no atom moved and the spins started along c. All the others leave it out.", "r²SCAN puts the magnetic metals Cr, Fe and Co too low in energy beside many of their compounds, so one that has been made can seem unstable, most of all where that element is among its competing phases.", "Plain r²SCAN's moments in the antiferromagnetic metals that we tested were about right where the measured ones are large, but 1 to 2 μB too high where those are about 2 μB or less. Plain r²SCAN also gives moments, small or large, to many metals that have no magnetic order."], "caution": "Some of these results are doubtful; see the notes after them.", "values": {"magnetic_order": "antiferromagnetic", "kind_of_order_is_decided_in_this_method": true, "net_moment_μB_per_formula_unit": 0.0, "site_moments_μB": {"Cr": [2.39, -2.39], "Co": [2.02, -2.02], "Ir2": [0.11, -0.11], "Ir3": [0.03, -0.03], "Ir4": [0.09, -0.09]}, "with_spin_orbit": {"sizes_of_spin_moments_μB": {"Cr": 2.38, "Co": 2.0}}, "without_it_on_the_same_k_points": {"sizes_of_spin_moments_μB": {"Cr": 2.38, "Co": 2.02}}, "list_of_orders": [{"order": "the ground state's order (spins opposed in all of the Cr–Cr pairs at 2.76 Å, none of the Co–Cr pairs at 3.76 Å and all of the Cr–Cr pairs at 4.55 Å)", "energy_meV_per_magnetic_atom": -99}, {"order": "spins opposed in all of the Cr–Cr pairs at 2.76 Å, all of the Co–Cr pairs at 3.76 Å and none of the Cr–Cr pairs at 4.55 Å", "energy_meV_per_magnetic_atom": -65}, {"order": "spins opposed in all of the Cr–Cr pairs at 2.76 Å, none of the Co–Cr pairs at 3.76 Å and none of the Cr–Cr pairs at 4.55 Å", "energy_meV_per_magnetic_atom": -58}, {"order": "Co opposed to Cr (spins opposed in none of the Cr–Cr pairs at 2.76 Å, all of the Co–Cr pairs at 3.76 Å and none of the Cr–Cr pairs at 4.55 Å)", "energy_meV_per_magnetic_atom": -39}, {"order": "parallel spins", "energy_meV_per_magnetic_atom": 0}]}, "structure": {"cell": {"a": 13.678, "b": 3.806, "c": 6.002, "beta": 105.19}, "sites": [["Cr", "4i", 0.2704, 0, 0.3595], ["Co", "2a", 0, 0, 0], ["Ir", "4i", 0.0938, 0, 0.4555], ["Ir", "4i", 0.1816, 0, 0.9068], ["Ir", "4i", 0.3613, 0, 0.8136], ["Ir", "4i", 0.4545, 0, 0.2706]], "relaxed_in": "r²SCAN", "starting_structure": "a calculated one from the Alexandria database"}, "ground_state": {"method": "r²SCAN", "program": "dft", "energy_above_hull_meV_per_atom": 75}, "notes_on_the_results": {"notes": ["By their coarse meshes of k-points, the list's energies can be several meV off.", "Spins are opposed in all of the Cr–Cr pairs at 2.70 Å and in none of the Co–Cr pairs at 3.76 Å. The spins form alternating (010) layers, 1.9 Å apart.", "This is the lowest state found from 14 collinear starts. The list's distances and energies, per Cr or Co atom, are from rougher runs with fewer k-points, on the structure relaxed from parallel spins. With the two compared states relaxed and with the full k-points, this state lies 110 meV per Cr or Co atom below parallel spins. The list leaves out further states, from −56 up."]}}